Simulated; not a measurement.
{"formula": "Sc3Ir4In", "space_group": "R-3m", "property": "Bader charges", "method": {"name": "r²SCAN, with Bader's analysis of the density", "program": "our DFT code", "known_error": "In our tests on over 100 crystals, our DFT code's and VASP's mean charges of an element differed by 0.01 e in the median, and by about 0.3 e at most, in perchlorates, where our DFT code's match a calculation with all the electrons."}, "notes": ["A Bader charge is not an oxidation state: in a salt it's usually smaller, and in an alloy it also counts how the atoms share the space.", "Our own script averages the atoms' charges, and gives any maximum of the density on a bond between two like atoms of a non-metal or metalloid to those atoms.", "Electrons between the atoms, as in an electride, count as an atom's unless the density has a maximum there.", "The values leave out spin–orbit coupling."], "caution": "The crystal's structure or ground state is in some doubt; see the notes after the results.", "structure": {"cell": {"a": 4.536, "c": 22.265}, "sites": [["Sc", "3a", 0, 0, 0], ["Sc", "6c", 0, 0, 0.2481], ["Ir", "6c", 0, 0, 0.1225], ["Ir", "6c", 0, 0, 0.3733], ["In", "3b", 0, 0, 0.5]], "relaxed_in": "r²SCAN", "starting_structure": "a calculated one from the Alexandria database"}, "values": {"mean_charges_e": {"Sc": 1.64, "Ir": -1.41, "In": 0.71}, "mean_basin_volumes_Å3": {"Sc": 9.3, "Ir": 22.5, "In": 14.5}}, "ground_state": {"method": "r²SCAN", "program": "our DFT code", "energy_above_hull_meV_per_atom": 0, "magnetic_order": "none"}, "notes_on_the_results": {"notes": ["The remaining notes are on the crystal's structure and ground state.", "The ground state's bands, in r²SCAN, touch or overlap only slightly, and that functional can close a real gap."]}, "run_times": {"this_property": ["Our DFT code, r²SCAN single point with Bader charges (8 atoms, 864 k-points): 20 s on 4 vCPUs (AMD EPYC)."]}}